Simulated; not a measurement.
{"formula": "VCrNiPt", "space_group": "Pmmm", "property": "Bader charges", "method": {"name": "r²SCAN, with Bader's analysis of the density", "program": "our DFT code", "known_error": "In our tests on over 100 crystals, our DFT code's and VASP's mean charges of an element differed by 0.01 e in the median, and by about 0.3 e at most, in perchlorates, where our DFT code's match a calculation with all the electrons."}, "notes": ["A Bader charge is not an oxidation state: in a salt it's usually smaller, and in an alloy it also counts how the atoms share the space.", "Our own script averages the atoms' charges, and gives any maximum of the density on a bond between two like atoms of a non-metal or metalloid to those atoms.", "Electrons between the atoms, as in an electride, count as an atom's unless the density has a maximum there.", "The values leave out spin–orbit coupling.", "The remaining notes are on the crystal's structure and ground state.", "r²SCAN puts the magnetic metals Cr, Fe and Co too low in energy beside many of their compounds, so one that has been made can seem unstable, most of all where that element is among its competing phases.", "r²SCAN can give a metal moments that are too large, or that the real one lacks, and can choose the wrong order."], "values": {"mean_charges_e": {"V": 1.06, "Cr": 0.7, "Ni": -0.34, "Pt": -1.41}, "mean_basin_volumes_Å3": {"V": 9.9, "Cr": 10.6, "Ni": 12.3, "Pt": 19.4}}, "structure": {"cell": {"a": 3.687, "b": 3.721, "c": 3.801}, "sites": [["V", "1a", 0, 0, 0], ["Cr", "1f", 0.5, 0.5, 0], ["Ni", "1g", 0, 0.5, 0.5], ["Pt", "1d", 0.5, 0, 0.5]], "relaxed_in": "r²SCAN", "starting_structure": "a calculated one from the Alexandria database"}, "ground_state": {"method": "r²SCAN", "program": "our DFT code", "energy_above_hull_meV_per_atom": 52, "magnetic_order": "ferrimagnetic"}, "run_times": {"this_property": ["Our DFT code, r²SCAN single point with Bader charges (4 atoms, 4,056 k-points, spin-polarised): 61 s on 16 vCPUs (AMD EPYC)."]}}